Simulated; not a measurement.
{"formula": "Ta2O5", "space_group": "C2/c", "property": "a dopant's or impurity's charge states, levels and formation energy", "of": {"defect": "Ru on Ta's site"}, "series": ["Guests on Ta's site in Ta2O5 (C2/c)", "Ru on Ta's site in different crystals"], "results": {"r²SCAN": {"method": {"name": "r²SCAN supercell at one k-point, searched from several starting structures in PBEsol, corrected for its size, and set against HSE06's band edges, with the energies of the states that are stable or nearly so from a larger supercell of 168 atoms", "program": "VASP 6.6.1 for the supercells and the alignment of the band edges, and our DFT code for the host's permittivities, gap in HSE06 and competing phases, with our own scripts for the search, the relaxations and the size correction", "known_error": "As it's run here, against 33 measured levels of 4d and 5d metals on a site (21 in Si or Ge), this method was 0.18 eV off on average, or 14% of the gap (35% at worst), and mostly too high, where guessing mid-gap is 26% off. Any that it didn't find in the gap (5) count as at its edge. That passed our mark. The tests of the method as it's run here weren't blind: the calculation, and our rules for which values count, were refined after results on those cases had been seen, though nothing was fitted to them. Formation energies were checked only for 8 interstitial 3d metals in Si, and were 0.43 eV (16%) from measured ones on average, and mostly too low.", "formation_energies": "They are VASP's, all lowered by 0.04 eV, which is our DFT code's difference from it on single points at a charge of 0, each with its own elements. That is because VASP's PAW files here are lighter. At a charge of +3 the shifted energy still lies about 0.11 eV above our DFT code's."}, "values": {"host_band_gap_in_HSE06_eV": 4.74, "stable_charges": [3, 2, 1, 0, -1, -2, -3], "further_charges_may_be_stable": true, "transition_levels": [{"charges": "+3/+2", "above_valence_band_eV": 0.83, "below_conduction_band_eV": 3.91}, {"charges": "+2/+1", "above_valence_band_eV": 1.05, "below_conduction_band_eV": 3.69}, {"charges": "+1/0", "above_valence_band_eV": 1.35, "below_conduction_band_eV": 3.39}, {"charges": "0/-1", "above_valence_band_eV": 2.6, "below_conduction_band_eV": 2.14}, {"charges": "-1/-2", "above_valence_band_eV": 3.18, "below_conduction_band_eV": 1.56}, {"charges": "-2/-3", "above_valence_band_eV": 3.73, "below_conduction_band_eV": 1.01}], "formation_energy_with_fermi_level_at_valence_band_top_eV": {"+3": -2.16, "+2": -1.33, "+1": -0.28, "0": 1.07, "-1": 3.68, "-2": 6.86, "-3": 10.59}, "formation_energy_with_fermi_level_in_mid_gap_eV": 1.07, "growth_for_these_energies": {"favours_the_defect": "most", "chemical_potentials_from_elements_at_0_K_eV": {"Ru": -1.39, "Ta": -8.07}, "in_equilibrium_with": ["O₂ gas at 1000 K and 1 bar", "solid RuO₂ from the Materials Project"]}, "unpaired_electrons": {"+3": 0, "+2": 1, "+1": 2, "0": 3, "-1": 2, "-2": 1, "-3": 0}, "capture_of_a_carrier": {"charge_before": -1, "captures": "hole", "zero_phonon_line_eV": 2.6, "relaxation_energy_eV": 0.65, "mean_phonon_energy_meV": 88, "huang_rhys_factor": 7.4, "classical_barrier_to_nonradiative_capture_eV": 1.47, "emission_peak_if_radiative_eV": 1.96, "emission_width_at_300_K_eV": 0.58}}, "bader_charges": {"method": "Bader's partition of r²SCAN's density in our DFT code, on VASP's structures and spins, in units of e. They are usually much smaller than formal charges.", "by_the_cell's_charge": {"+3": {"guest": 2.52, "atom_that_it_replaces": 3.05, "nearest_neighbours": [{"element": "O", "count": 6, "mean_charge": -0.92, "in_the_perfect_crystal": -1.23}]}, "+2": {"guest": 2.42, "atom_that_it_replaces": 3.05, "nearest_neighbours": [{"element": "O", "count": 6, "mean_charge": -0.97, "in_the_perfect_crystal": -1.23}]}, "+1": {"guest": 2.32, "atom_that_it_replaces": 3.05, "nearest_neighbours": [{"element": "O", "count": 6, "mean_charge": -1.04, "in_the_perfect_crystal": -1.23}]}, "0": {"guest": 2.21, "atom_that_it_replaces": 3.05, "nearest_neighbours": [{"element": "O", "count": 6, "mean_charge": -1.1, "in_the_perfect_crystal": -1.23}]}, "−1": {"guest": 1.97, "atom_that_it_replaces": 3.05, "nearest_neighbours": [{"element": "O", "count": 6, "mean_charge": -1.13, "in_the_perfect_crystal": -1.23}]}, "−2": {"guest": 1.71, "atom_that_it_replaces": 3.05, "nearest_neighbours": [{"element": "O", "count": 6, "mean_charge": -1.14, "in_the_perfect_crystal": -1.23}]}, "−3": {"guest": 1.44, "atom_that_it_replaces": 3.05, "nearest_neighbours": [{"element": "O", "count": 6, "mean_charge": -1.14, "in_the_perfect_crystal": -1.23}]}}}, "second_code": {"method": "Our DFT code repeated the stable states in r²SCAN as single points on VASP's structures and spins, with its own PAW files and its own energies of the elements. It then searched each for a lower electronic state, with the spin free and the atoms held. The structures, the band edges, any change in a larger supercell and any hydrogen-like estimate are taken from the first calculation, so those aren't checked.", "levels_above_valence_band": {"(+3/+2)": {"VASP_eV": 0.83, "dft_eV": 0.86, "difference_as_percent_of_the_gap": 0.6}, "(+2/+1)": {"VASP_eV": 1.05, "dft_eV": 1.1, "difference_as_percent_of_the_gap": 1.0}, "(+1/0)": {"VASP_eV": 1.35, "dft_eV": 1.38, "difference_as_percent_of_the_gap": 0.7}, "(0/−1)": {"VASP_eV": 2.6, "dft_eV": 2.61, "difference_as_percent_of_the_gap": 0.1}, "(−1/−2)": {"VASP_eV": 3.18, "dft_eV": 3.19, "difference_as_percent_of_the_gap": 0.4}, "(−2/−3)": {"VASP_eV": 3.73, "dft_eV": 3.76, "difference_as_percent_of_the_gap": 0.6}}, "formation_energy_from_the_elements_in_mid_gap": {"VASP_eV": 7.79, "dft_eV": 7.75, "difference_as_percent": -0.5}, "search_by_charge": {"+3": "It found no state more than 0.05 eV lower.", "+2": "It found no state more than 0.05 eV lower.", "+1": "It found no state more than 0.05 eV lower.", "0": "It found no state more than 0.05 eV lower.", "−1": "It found no state more than 0.05 eV lower.", "−2": "It found no state more than 0.05 eV lower.", "−3": "It found no state more than 0.05 eV lower."}}, "g0w0": {"method": "Our DFT code ran G₀W₀ from r²SCAN, without spin–orbit coupling, on the host's own cell, with a k-mesh of 3×3×3, and on the defect's closed shells, with the supercell's 70 sites and one k-point. A closed shell's quasiparticle gives the level with the atoms held, and our own code corrects that for the cell's size, taking its charge as a point. VASP's energy of the relaxation that follows is added where an electron leaves, and subtracted where one arrives. A level that takes several electrons at once is the mean of its steps. These levels weren't converged in the cell's size or checked against measurements, and a d or f level can depend strongly on the functional from which G₀W₀ starts.", "host's_gap_eV": 4.9, "levels": {"(+3/+2)": {"r²SCAN's_level_as_percent_of_HSE06's_gap": 18, "G₀W₀'s_level_above_its_valence_band_eV": 0.69, "as_percent_of_its_gap": 14, "steps": [{"from_charge": 3, "to_charge": 2, "G₀W₀'s_level_with_the_atoms_held_eV": 1.35, "r²SCAN's_relaxation_energy_eV": 0.56, "change_in_a_larger_supercell_eV": -0.11}]}, "(−2/−3)": {"r²SCAN's_level_as_percent_of_HSE06's_gap": 79, "G₀W₀'s_level_above_its_valence_band_eV": 3.88, "as_percent_of_its_gap": 79, "steps": [{"from_charge": -3, "to_charge": -2, "G₀W₀'s_level_with_the_atoms_held_eV": 3.23, "r²SCAN's_relaxation_energy_eV": 0.54, "change_in_a_larger_supercell_eV": 0.12}]}}}}, "HSE06": {"method": {"name": "HSE06 supercell at one k-point, with the atoms relaxed from where r²SCAN left them after a search in PBEsol, and also from where the other hybrid did, and from its own state with a further hole, and corrected for its size, with r²SCAN's changes of energy in a larger supercell of 168 atoms", "program": "Our DFT code, after the semilocal runs in VASP 6.6.1, with our own scripts for the search, the relaxations and the size correction", "known_error": "As it's run here, against 33 measured levels of 4d and 5d metals on a site (21 in Si or Ge), this method was 0.12 eV off on average, or 10% of the gap (32% at worst), and mostly too high, where guessing mid-gap is 26% off. Any that it didn't find in the gap (6) count as at its edge. That passed our mark. The tests of the method as it's run here weren't blind: the calculation, and our rules for which values count, were refined after results on those cases had been seen, though nothing was fitted to them."}, "values": {"host_band_gap_eV": 4.75, "stable_charges": [3, 2, 1, 0, -1, -2, -3], "transition_levels": [{"charges": "+3/+2", "above_valence_band_eV": 0.45, "below_conduction_band_eV": 4.3}, {"charges": "+2/+1", "above_valence_band_eV": 0.81, "below_conduction_band_eV": 3.94}, {"charges": "+1/0", "above_valence_band_eV": 1.1, "below_conduction_band_eV": 3.65}, {"charges": "0/-1", "above_valence_band_eV": 2.33, "below_conduction_band_eV": 2.42}, {"charges": "-1/-2", "above_valence_band_eV": 3.04, "below_conduction_band_eV": 1.71}, {"charges": "-2/-3", "above_valence_band_eV": 3.88, "below_conduction_band_eV": 0.87}], "capture_of_a_carrier": {"charge_before": 0, "captures": "electron", "zero_phonon_line_eV": 2.42, "relaxation_energy_eV": 0.79, "mean_phonon_energy_meV": 90, "huang_rhys_factor": 8.8, "classical_barrier_to_nonradiative_capture_eV": 0.83, "emission_peak_if_radiative_eV": 1.63, "emission_width_at_300_K_eV": 0.65}}}, "DD-RSH-CAM": {"method": {"name": "DD-RSH-CAM supercell at one k-point, with the atoms relaxed from where r²SCAN left them after a search in PBEsol, and also from where the other hybrid did, and from its own state with a further hole, and corrected for its size, with r²SCAN's changes of energy in a larger supercell of 168 atoms", "program": "Our DFT code, after the semilocal runs in VASP 6.6.1, with our own scripts for the search, the relaxations and the size correction", "known_error": "As it's run here, against 31 measured levels of 4d and 5d metals on a site (21 in Si or Ge), this method was 0.17 eV off on average, or 13% of the gap (32% at worst), and mostly too high, where guessing mid-gap is 25% off. Any that it didn't find in the gap (6) count as at its edge. That passed our mark. It gave no value for 2 more. The tests of the method as it's run here weren't blind: the calculation, and our rules for which values count, were refined after results on those cases had been seen, though nothing was fitted to them."}, "values": {"host_band_gap_eV": 5.64, "stable_charges": [3, 1, 0, -1, -2, -3], "further_charges_may_be_stable": true, "transition_levels": [{"charges": "+3/+1", "above_valence_band_eV": 1.19, "below_conduction_band_eV": 4.45}, {"charges": "+1/0", "above_valence_band_eV": 1.65, "below_conduction_band_eV": 3.99}, {"charges": "0/-1", "above_valence_band_eV": 2.79, "below_conduction_band_eV": 2.85}, {"charges": "-1/-2", "above_valence_band_eV": 3.55, "below_conduction_band_eV": 2.09}, {"charges": "-2/-3", "above_valence_band_eV": 4.52, "below_conduction_band_eV": 1.13}], "capture_of_a_carrier": {"charge_before": 0, "captures": "electron", "zero_phonon_line_eV": 2.85, "relaxation_energy_eV": 0.88, "mean_phonon_energy_meV": 93, "huang_rhys_factor": 9.4, "classical_barrier_to_nonradiative_capture_eV": 1.11, "emission_peak_if_radiative_eV": 1.97, "emission_width_at_300_K_eV": 0.69}}}}, "agreement": "The functionals r²SCAN, HSE06 and DD-RSH-CAM agree that this defect can turn positive (a donor level) or negative (an acceptor level), but not on its charges: in r²SCAN and HSE06 it is stable at a charge of +3, +2, +1, 0, −1, −2 and −3; in DD-RSH-CAM at +3, +1, 0, −1, −2 and −3. A level counts here however deep it is, and needn't dope the crystal. Further charges may be stable in r²SCAN and DD-RSH-CAM. Of the levels that can be compared, (+3/+2) differs most: r²SCAN and HSE06 put it 18% and 9% of the way up their gaps, and differ by 9% of the gap. These results aren't independent: the hybrids start from r²SCAN's structures and spins, from each other's, or from their own with a further hole, and try no other charge, and r²SCAN takes HSE06's band edges.", "formation_energy_from_the_elements_in_mid_gap": {"about": "The guest comes from its element at 0 K, and any atom that it replaces returns to its own, so no compound limits their chemical potentials. The Fermi level is in the middle of HSE06's gap, and each method has its own lowest charge there. The elements have r²SCAN's structures and magnetic orders in each method, but for weak moments and moves worth under 0.05 eV, and any change that r²SCAN found in a larger supercell is added in each, unless the notes on HSE06 say otherwise. Unless it's noted otherwise, the r²SCAN and rev-vdW-DF2 values are VASP's, shifted by our DFT code's difference from it on single points in r²SCAN. The HSE06 value comes from the same code and supercells as its levels, with no dispersion forces. The rev-vdW-DF2 value comes from single points in VASP on r²SCAN's structures and spins, at each charge within 0.5 eV of the lowest in r²SCAN. HSE06's and rev-vdW-DF2's formation energies haven't been checked against measurements. The charge in mid-gap is 0 in r²SCAN, −1 in HSE06, 0 in rev-vdW-DF2. HSE06's value rests on elemental Ru and Ta, and a hybrid is poorly suited to a metal with partly filled d bands.", "r²SCAN": {"program": "VASP, shifted towards our DFT code", "charge": 0, "energy_eV": 7.75}, "HSE06": {"program": "our DFT code", "charge": -1, "energy_eV": 7.75, "by_charge_with_fermi_level_at_valence_band_top_eV": {"+3": 5.44, "+2": 5.89, "+1": 6.7, "0": 7.79, "−1": 10.13, "−2": 13.17, "−3": 17.05}}, "rev-vdW-DF2": {"program": "VASP, shifted towards our DFT code", "charge": 0, "energy_eV": 7.63}, "agreement": {"on_the_sign": "they agree", "spread_eV": 0.12, "spread_as_percent_of_the_mean_size": 2}}, "explaining_quantities": {"about": "These are for the first supercell, and the charges that came out stable, except those whose energy is only an estimate. Each functional relaxes from the last one's structure, and stops once it's predicted to gain under 8 meV more (16 in r²SCAN, after its first step), so distances may be a few hundredths of an Å off its own minimum, or still the last one's. One k-point can split bonds that should be equal, by as much as 6% for a soft centre in a narrow gap, and so a splitting of that size doesn't show a real distortion. A guest's move off its site may be false too. Orbitals are Kohn–Sham ones at the supercell's one k-point, which misses the band edges, and count from that functional's own valence-band top with no correction for the cell's charge, so they aren't transition levels. The nearest atoms needn't all be bonded.", "host_band_edges_on_r²SCAN's_structure_with_the_mean_potentials_aligned": {"r²SCAN": {"valence_band_top_eV": 0.0, "conduction_band_bottom_eV": 3.63}, "HSE06": {"valence_band_top_eV": -0.72, "conduction_band_bottom_eV": 4.02}}, "host_static_permittivity_in_r²SCAN_principal_values": [20.1, 29.1, 47.3], "r²SCAN": {"moments_and_shares": "within VASP's atomic spheres", "nearest_atoms_of_the_replaced_atom_Å": {"O": [1.84, 1.91, 1.99, 1.99, 2.13, 2.16]}, "by_charge": {"+3": {"nearest_atoms_Å": {"O": [1.74, 1.79, 1.84, 1.84, 2.01, 2.02]}, "guest_off_its_site_Å": 0.11, "largest_move_of_a_host_atom_Å": 0.23, "the_cell's_moment_μB": 0, "highest_filled_orbital": {"eV": -0.09, "percent_on_the_guest": 0}, "lowest_empty_orbital": {"eV": 0.61, "percent_on_the_guest": 45}}, "+2": {"nearest_atoms_Å": {"O": [1.78, 1.82, 1.84, 1.86, 2.02, 2.08]}, "guest_off_its_site_Å": 0.1, "largest_move_of_a_host_atom_Å": 0.23, "the_cell's_moment_μB": 1, "moment_on_the_guest_μB": 0.57, "highest_filled_orbital": {"eV": 0.27, "percent_on_the_guest": 40}, "lowest_empty_orbital": {"eV": 0.77, "percent_on_the_guest": 47}}, "+1": {"no_atom_moved_in_this_functional": true, "nearest_atoms_Å": {"O": [1.78, 1.89, 1.9, 1.94, 2.02, 2.03]}, "guest_off_its_site_Å": 0.11, "largest_move_of_a_host_atom_Å": 0.11, "the_cell's_moment_μB": 2, "moment_on_the_guest_μB": 1.27, "highest_filled_orbital": {"eV": 0.33, "percent_on_the_guest": 42}, "lowest_empty_orbital": {"eV": 0.8, "percent_on_the_guest": 48}}, "0": {"no_atom_moved_in_this_functional": true, "nearest_atoms_Å": {"O": [1.83, 1.91, 1.92, 1.99, 2.01, 2.07]}, "guest_off_its_site_Å": 0.12, "largest_move_of_a_host_atom_Å": 0.1, "the_cell's_moment_μB": 3, "moment_on_the_guest_μB": 1.93, "highest_filled_orbital": {"eV": 0.56, "percent_on_the_guest": 43}, "lowest_empty_orbital": {"eV": 1.95, "percent_on_the_guest": 66}}, "-1": {"nearest_atoms_Å": {"O": [1.84, 1.95, 1.98, 2.06, 2.07, 2.08]}, "guest_off_its_site_Å": 0.13, "largest_move_of_a_host_atom_Å": 0.11, "the_cell's_moment_μB": 2, "moment_on_the_guest_μB": 1.42, "highest_filled_orbital": {"eV": 1.73, "percent_on_the_guest": 70}, "lowest_empty_orbital": {"eV": 2.46, "percent_on_the_guest": 68}}, "-2": {"nearest_atoms_Å": {"O": [1.94, 1.95, 2.02, 2.07, 2.08, 2.1]}, "guest_off_its_site_Å": 0.19, "largest_move_of_a_host_atom_Å": 0.16, "the_cell's_moment_μB": 1, "moment_on_the_guest_μB": 0.82, "highest_filled_orbital": {"eV": 2.17, "percent_on_the_guest": 74}, "lowest_empty_orbital": {"eV": 2.84, "percent_on_the_guest": 71}}, "-3": {"nearest_atoms_Å": {"O": [1.96, 1.98, 2.03, 2.06, 2.1, 2.12]}, "guest_off_its_site_Å": 0.27, "largest_move_of_a_host_atom_Å": 0.23, "the_cell's_moment_μB": 0, "highest_filled_orbital": {"eV": 2.52, "percent_on_the_guest": 74}, "lowest_empty_orbital": {"eV": 3.72, "percent_on_the_guest": 1}}}}, "HSE06": {"moments_and_shares": "Hirshfeld's and Voronoi's, in our DFT code", "nearest_atoms_of_the_replaced_atom_Å": {"O": [1.83, 1.91, 1.98, 1.99, 2.12, 2.15]}, "by_charge": {"+3": {"nearest_atoms_Å": {"O": [1.69, 1.73, 1.76, 1.76, 2.09, 2.15]}, "guest_off_its_site_Å": 0.13, "largest_move_of_a_host_atom_Å": 0.37, "the_cell's_moment_μB": 0, "highest_filled_orbital": {"eV": -0.07, "percent_on_the_guest": 0}, "lowest_empty_orbital": {"eV": 1.61, "percent_on_the_guest": 39}}, "+2": {"nearest_atoms_Å": {"O": [1.73, 1.75, 1.78, 1.84, 2.09, 2.14]}, "guest_off_its_site_Å": 0.1, "largest_move_of_a_host_atom_Å": 0.36, "the_cell's_moment_μB": 1, "moment_on_the_guest_μB": 0.51, "highest_filled_orbital": {"eV": 0.06, "percent_on_the_guest": 24}, "lowest_empty_orbital": {"eV": 2.04, "percent_on_the_guest": 40}}, "+1": {"nearest_atoms_Å": {"O": [1.72, 1.87, 1.9, 1.91, 2.03, 2.05]}, "guest_off_its_site_Å": 0.1, "largest_move_of_a_host_atom_Å": 0.16, "the_cell's_moment_μB": 2, "moment_on_the_guest_μB": 1.22, "highest_filled_orbital": {"eV": 0.16, "percent_on_the_guest": 26}, "lowest_empty_orbital": {"eV": 2.01, "percent_on_the_guest": 43}}, "0": {"nearest_atoms_Å": {"O": [1.8, 1.9, 1.92, 1.99, 2.01, 2.06]}, "guest_off_its_site_Å": 0.11, "largest_move_of_a_host_atom_Å": 0.09, "the_cell's_moment_μB": 3, "moment_on_the_guest_μB": 1.93, "highest_filled_orbital": {"eV": 0.37, "percent_on_the_guest": 32}, "lowest_empty_orbital": {"eV": 3.08, "percent_on_the_guest": 57}}, "-1": {"nearest_atoms_Å": {"O": [1.82, 1.94, 1.98, 2.06, 2.06, 2.09]}, "guest_off_its_site_Å": 0.13, "largest_move_of_a_host_atom_Å": 0.11, "the_cell's_moment_μB": 2, "moment_on_the_guest_μB": 1.41, "highest_filled_orbital": {"eV": 1.45, "percent_on_the_guest": 57}, "lowest_empty_orbital": {"eV": 3.77, "percent_on_the_guest": 56}}, "-2": {"nearest_atoms_Å": {"O": [1.94, 1.95, 2.03, 2.08, 2.08, 2.09]}, "guest_off_its_site_Å": 0.19, "largest_move_of_a_host_atom_Å": 0.16, "the_cell's_moment_μB": 1, "moment_on_the_guest_μB": 0.81, "highest_filled_orbital": {"eV": 2.01, "percent_on_the_guest": 63}, "lowest_empty_orbital": {"eV": 4.25, "percent_on_the_guest": 55}}, "-3": {"nearest_atoms_Å": {"O": [1.97, 2.0, 2.06, 2.08, 2.11, 2.15]}, "guest_off_its_site_Å": 0.27, "largest_move_of_a_host_atom_Å": 0.23, "the_cell's_moment_μB": 0, "highest_filled_orbital": {"eV": 2.61, "percent_on_the_guest": 66}, "lowest_empty_orbital": {"eV": 4.86, "percent_on_the_guest": 1}}}}, "DD-RSH-CAM": {"moments_and_shares": "Hirshfeld's and Voronoi's, in our DFT code", "nearest_atoms_of_the_replaced_atom_Å": {"O": [1.82, 1.9, 1.98, 1.99, 2.12, 2.14]}, "by_charge": {"+3": {"nearest_atoms_Å": {"O": [1.7, 1.75, 1.93, 1.95, 2.01, 2.14]}, "guest_off_its_site_Å": 0.29, "largest_move_of_a_host_atom_Å": 0.26, "the_cell's_moment_μB": 0, "moment_on_the_guest_μB": 0.44, "highest_filled_orbital": {"eV": -0.07, "percent_on_the_guest": 0}, "lowest_empty_orbital": {"eV": 3.29, "percent_on_the_guest": 44}}, "+1": {"nearest_atoms_Å": {"O": [1.86, 1.88, 1.89, 1.95, 1.96, 2.01]}, "guest_off_its_site_Å": 0.17, "largest_move_of_a_host_atom_Å": 0.14, "the_cell's_moment_μB": 2, "moment_on_the_guest_μB": 2.03, "highest_filled_orbital": {"eV": -0.04, "percent_on_the_guest": 1}, "lowest_empty_orbital": {"eV": 3.82, "percent_on_the_guest": 59}}, "0": {"nearest_atoms_Å": {"O": [1.78, 1.89, 1.91, 1.99, 2.01, 2.06]}, "guest_off_its_site_Å": 0.11, "largest_move_of_a_host_atom_Å": 0.09, "the_cell's_moment_μB": 3, "moment_on_the_guest_μB": 2.03, "highest_filled_orbital": {"eV": 0.06, "percent_on_the_guest": 23}, "lowest_empty_orbital": {"eV": 4.18, "percent_on_the_guest": 58}}, "-1": {"nearest_atoms_Å": {"O": [1.8, 1.93, 1.98, 2.05, 2.06, 2.1]}, "guest_off_its_site_Å": 0.13, "largest_move_of_a_host_atom_Å": 0.11, "the_cell's_moment_μB": 2, "moment_on_the_guest_μB": 1.48, "highest_filled_orbital": {"eV": 1.25, "percent_on_the_guest": 55}, "lowest_empty_orbital": {"eV": 4.87, "percent_on_the_guest": 54}}, "-2": {"nearest_atoms_Å": {"O": [1.95, 1.95, 2.03, 2.08, 2.09, 2.1]}, "guest_off_its_site_Å": 0.19, "largest_move_of_a_host_atom_Å": 0.17, "the_cell's_moment_μB": 1, "moment_on_the_guest_μB": 0.85, "highest_filled_orbital": {"eV": 1.83, "percent_on_the_guest": 62}, "lowest_empty_orbital": {"eV": 5.4, "percent_on_the_guest": 46}}, "-3": {"nearest_atoms_Å": {"O": [1.98, 2.0, 2.06, 2.1, 2.12, 2.17]}, "guest_off_its_site_Å": 0.25, "largest_move_of_a_host_atom_Å": 0.21, "the_cell's_moment_μB": 0, "highest_filled_orbital": {"eV": 2.58, "percent_on_the_guest": 68}, "lowest_empty_orbital": {"eV": 5.76, "percent_on_the_guest": 0}}}}}, "structure": {"host": {"relaxed_in": "r²SCAN", "relaxed_by": "our DFT code", "cell": {"a": 12.823, "b": 4.867, "c": 5.535, "beta": 103.8}, "sites": [["Ta", "8f", 0.1403, 0.2463, 0.2657], ["O", "4e", 0, 0.1033, 0.25], ["O", "8f", 0.1103, 0.4453, 0.9752], ["O", "8f", 0.2049, 0.0705, 0.6276]], "starting_structure": "a calculated one from the Open Quantum Materials Database"}, "defect_in_r²SCAN": {"supercell_vectors_Å": [[6.411, -7.301, 0.028], [-7.755, -2.434, 5.341], [-5.068, -7.301, -5.397]], "the_16_nearest_atoms_from_the_guest_by_charge_Å": {"+3": [["O", 0.0, 0.89, -1.49], ["O", -1.66, -0.66, -0.14], ["O", 0.9, -1.44, -0.71], ["O", -0.64, 1.4, 1.01], ["O", 0.32, -0.86, 1.79], ["O", 1.78, 0.82, 0.47], ["Ta", 2.21, -0.01, 2.44], ["O", -2.8, 1.41, -1.41], ["O", 2.82, -1.5, 1.31], ["O", 0.97, 3.23, -0.84], ["O", -1.11, -1.71, -2.86], ["O", -0.67, -3.38, 1.01], ["O", 2.43, 1.51, -2.18], ["Ta", -3.63, 0.0, -0.3], ["Ta", -0.7, -2.46, 2.61], ["O", 1.17, 1.54, 3.16]], "+2": [["O", -0.09, 0.88, -1.54], ["O", 0.88, -1.44, -0.68], ["O", -0.65, 1.38, 1.04], ["O", -1.73, -0.67, -0.14], ["O", 1.78, 0.82, 0.49], ["O", 0.3, -0.89, 1.85], ["Ta", 2.17, -0.03, 2.46], ["O", 2.81, -1.52, 1.33], ["O", 0.96, 3.23, -0.81], ["O", -1.14, -1.73, -2.84], ["O", -2.9, 1.45, -1.38], ["O", 2.43, 1.51, -2.17], ["Ta", -3.59, -0.04, -0.27], ["Ta", -0.71, -2.45, 2.6], ["O", -0.71, -3.42, 1.04], ["Ta", -0.68, 2.45, 2.7]], "+1": [["O", -0.06, 0.86, -1.55], ["O", -0.72, 1.41, 1.03], ["O", -1.76, -0.69, -0.14], ["O", 0.9, -1.53, -0.78], ["O", 1.77, 0.83, 0.49], ["O", 0.28, -0.89, 1.81], ["Ta", 2.14, -0.01, 2.46], ["O", 2.78, -1.51, 1.34], ["O", 0.93, 3.25, -0.8], ["O", -1.18, -1.72, -2.86], ["O", -2.94, 1.45, -1.38], ["Ta", -3.57, -0.06, -0.26], ["O", 2.41, 1.52, -2.17], ["Ta", -0.72, 2.42, 2.63], ["Ta", -0.74, -2.46, 2.6], ["O", -0.74, -3.43, 1.04]], "0": [["O", -0.07, 0.9, -1.59], ["O", -1.77, -0.69, -0.17], ["O", -0.73, 1.46, 1.02], ["O", 0.93, -1.56, -0.82], ["O", 1.76, 0.84, 0.49], ["O", 0.26, -0.88, 1.85], ["Ta", 2.12, -0.01, 2.46], ["O", 2.77, -1.5, 1.33], ["O", 0.93, 3.27, -0.8], ["O", -1.2, -1.72, -2.87], ["Ta", -3.56, -0.07, -0.27], ["O", -2.95, 1.46, -1.38], ["O", 2.43, 1.53, -2.17], ["Ta", -0.75, 2.42, 2.6], ["Ta", -0.75, -2.44, 2.6], ["O", -0.75, -3.43, 1.05]], "-1": [["O", -0.06, 0.9, -1.6], ["O", -0.77, 1.47, 1.03], ["O", -1.83, -0.74, -0.17], ["O", 1.8, 0.86, 0.5], ["O", 0.25, -0.88, 1.85], ["O", 0.96, -1.63, -0.86], ["Ta", 2.1, 0.0, 2.44], ["O", 2.76, -1.51, 1.33], ["O", 0.93, 3.28, -0.81], ["Ta", -3.54, -0.09, -0.27], ["O", -1.2, -1.72, -2.88], ["O", -2.97, 1.45, -1.39], ["O", 2.44, 1.54, -2.18], ["Ta", -0.77, 2.42, 2.58], ["Ta", -0.75, -2.44, 2.59], ["O", -0.77, -3.43, 1.04]], "-2": [["O", -0.09, 0.96, -1.69], ["O", -0.77, 1.49, 1.0], ["O", -1.88, -0.7, -0.24], ["O", 0.94, -1.6, -0.92], ["O", 1.81, 0.92, 0.43], ["O", 0.22, -0.89, 1.89], ["Ta", 2.01, 0.03, 2.34], ["O", 2.72, -1.48, 1.26], ["O", 0.9, 3.33, -0.87], ["Ta", -3.56, -0.07, -0.35], ["O", -1.24, -1.68, -2.93], ["Ta", -0.81, -2.43, 2.53], ["Ta", -0.83, 2.46, 2.53], ["O", -0.82, -3.4, 0.98], ["Ta", 0.49, 2.35, -2.74], ["O", 1.04, 1.57, 3.12]], "-3": [["O", -0.79, 1.51, 0.98], ["O", -0.11, 0.97, -1.72], ["O", -1.89, -0.69, -0.27], ["O", 1.8, 0.96, 0.32], ["O", 0.12, -0.92, 1.89], ["O", 0.94, -1.62, -1.0], ["Ta", 1.86, 0.02, 2.16], ["O", 2.67, -1.5, 1.17], ["O", 1.0, 1.59, 3.05], ["O", 0.88, 3.35, -0.93], ["Ta", -3.57, -0.08, -0.43], ["Ta", -0.88, -2.47, 2.48], ["Ta", -0.87, 2.48, 2.47], ["O", -0.87, -3.4, 0.9], ["Ta", 2.67, -2.45, -0.41], ["O", -1.26, -1.66, -2.99]]}}}, "notes": {"on all the methods": ["Charges from +3 to −3 were calculated, in a supercell of 70 atoms whose images lie 9.7 Å apart. There, at one mean-value k-point, away from Γ, VASP relaxed 115 defect structures with PBEsol, and then, with r²SCAN, the best at each charge that the defect held. A relaxation stops, often at its first step in the second functional, once it is predicted to gain under 4 meV more in the first or 8 meV in the second (16 after its first step), and that gain is counted. One that runs out of steps may have up to 50 meV left. The size correction (after Kumagai and Oba) uses a static permittivity of 20 to 47 by axis. Of the structures in PBEsol, 36 began from random distortions, at charges of +3, +2, +1, 0, −1, −2 and −3. Where PBEsol left other forms near the best there, the lowest few were relaxed in r²SCAN too. Last, two in PBEsol began from the best structure of a nearby charge. That stage found no clearly lower state that is counted.", "Only the nearest neighbours are listed, so longer bonds may be left out.", "Every value leaves out spin–orbit coupling, which in r²SCAN narrows the host's gap by 0.03 eV (1%).", "The host was relaxed with its symmetry kept. On a coarser k-mesh that both codes took, VASP's gap with the supercell's PAW files differs from our DFT code's in HSE06 by −0.093 eV (−2.0%), and in DD-RSH-CAM by −0.162 eV (−2.9%). The conduction-band bottom is set by our DFT code's gap, so depths below it from VASP's cells would change by as much against VASP's own.", "DD-RSH-CAM's share of exact exchange comes from the electronic permittivity in r²SCAN, and wasn't made self-consistent. Fitted to the screening in the random-phase approximation on r²SCAN's bands, its inverse range is 1.43 Å⁻¹.", "The search can still miss a lower structure. In 91 settled defects of a random sample, twelve further random starting structures at each charge that they held lowered the least energy at some Fermi level by over 0.1 eV in 11, in r²SCAN's first supercell. The median of those falls was 0.4 eV (17% of the gap), and the largest 1.9 eV. Counting unstable charges too, 27 of 424 states fell by over 0.1 eV. This record's values include no such further random structures.", "To scale any error here, 0.1 eV is 2.1% of this crystal's gap in HSE06. The tests and other runs of ours that the methods' notes cite mostly used earlier builds of the programs."], "on r²SCAN": ["Aligned by the mean electrostatic potential, HSE06's valence-band top lies 0.72 eV below r²SCAN's, and its conduction-band bottom 0.39 eV above r²SCAN's, whose gap is 3.63 eV with the supercell's settings. Unless it is said below, a deep level stays put while those edges move, so its depth changes by that edge's shift.", "With r²SCAN, VASP also relaxed the states that are stable or nearly so in a larger supercell, of 168 atoms whose images lie 12.8 Å apart, and corrected them likewise. That changed their energies by +0.23 eV at +3, +0.13 eV at +2, 0.00 eV at +1, 0.00 eV at 0, +0.05 eV at −1, +0.11 eV at −2 and +0.22 eV at −3. The results include those changes, while the structures and the relaxation that follows a capture are the first cell's. Any other charge takes the change of the nearest one that was repeated. Counting from the valence-band top, the first cell alone gave (+3/+2) at 0.94 eV; (+2/+1) at 1.18 eV; (+1/0) at 1.35 eV; (0/−1) at 2.56 eV; (−1/−2) at 3.12 eV; (−2/−3) at 3.61 eV. A still larger cell might move (+3/+2), (+2/+1) and (−2/−3) by up to as much again, either way.", "At a charge of −3, it has 6 O at 1.96 to 2.12 Å, where Ta had 6 O at 1.84 to 2.15 Å, and lies 0.3 Å off the site. At a charge of −2, with one unpaired electron and 82% of the atoms' spin on one Ru, it has 6 O at 1.94 to 2.10 Å, where Ta had 6 O at 1.84 to 2.15 Å. At a charge of −1, with two unpaired electrons and 75% of the atoms' spin on one Ru, it has 6 O at 1.84 to 2.08 Å, where Ta had 6 O at 1.84 to 2.15 Å. At a charge of 0, with three unpaired electrons and 69% of the atoms' spin on one Ru, it has 6 O at 1.83 to 2.07 Å, where Ta had 6 O at 1.84 to 2.15 Å. At a charge of +1, with two unpaired electrons and 67% of the atoms' spin on one Ru, it has 6 O at 1.78 to 2.03 Å, where Ta had 6 O at 1.84 to 2.15 Å.", "At a charge of −1 the defect can capture a hole from the valence-band top, which frees 2.60 eV. The atoms then move, by 1.2 amu^½ Å in mass-weighted distance, and give 0.65 eV to phonons, so the emission peaks at 1.96 eV. Of that relaxation, 0.30 eV is the correction for the cell's size, mostly for the ions' polarisation beyond it. The motion and its forces are only those within the cell. By the forces that set off that motion, the phonons' mean energy is 88 meV, and so the Huang–Rhys factor is 7.4. That makes the band 0.56 eV wide at half its height in the cold, and 0.58 eV at 300 K. The two states' parabolas cross 1.5 eV up, which is the classical barrier to capture without light. Any error in HSE06's gap passes into these energies. Stiff modes rule the phonons' mean energy, so the Huang–Rhys factor is a lower bound. This isn't the light of a transition within Ru's own d or f shells, which wasn't calculated. The hole is taken from its band's edge, though by this method it first traps itself in this crystal, by 0.50 eV, which would lower the zero-phonon line by as much. In our tests of an earlier version of this method in GaN, emission peaks were 0.15 to 0.9 eV too low, or 4 to 26% of its gap.", "Where Ru has a partly filled d or f shell, its levels are less sure, since r²SCAN misplaces such a shell.", "O₂ is taken as no richer than at 1000 K and 1 bar, and all else is at 0 K. With the Fermi level less than 0.72 eV above the valence-band top, or less than 1.31 eV below the conduction-band bottom, its energy is below zero, so it would form until it had pushed the Fermi level back.", "The charge +2 is stable by only 0.11 eV, which is within this method's error, so it may not be stable at all. Its structure at a charge of +3 and +2 isn't described here, and may differ by bonds that are broken or made. In such a compound of Ta, HSE06's gap may be too wide as well as too narrow, and the levels' depths err with it. The edges' error also passes into the formation energies of charged states, and of those with a shallow or localised carrier.", "The chemical potentials rest on energies at 0 K in r²SCAN, by our DFT code, of the elements, the host and any competing phases, each relaxed within its symmetry and searched for lower magnetic states in small cells. Those phases were picked from lists of known and predicted crystals by earlier calculations and learned potentials' estimates, so one may have been missed. Unmeasured cells that seem to be only the host with a little of the guest weren't counted.", "No charge more positive than +3 was calculated, though it may reach one, so a level may be missing, and the formation energy too high."], "on HSE06": ["Our DFT code then relaxed the perfect cell and ten of the defect's structures in HSE06, on the same lattice. The perfect cell's atoms moved by up to 0.04 Å, which gained 0.10 eV, and the defect's structures were given the same moves beforehand. The valence-band top and the gap of 4.75 eV are HSE06's by our DFT code for the crystal's own cell, whose atoms were relaxed likewise, but on a k-mesh and with its symmetry kept. That widened the gap by 0.01 eV.", "At each structure's end our DFT code searched for a lower electronic state, with the net spin free. The atoms were held in that search, so it can miss a state that is lower only once they have moved. For the states that count it found none more than 0.03 eV lower.", "At a charge of +3 the defect was also relaxed from the structure and spin that it first had in DD-RSH-CAM, which gave no clearly lower state that it holds tightly. At a charge of +2 the defect was also relaxed from the structure and spin that it first had in DD-RSH-CAM, which gave no clearly lower state that it holds tightly. At a charge of +1 the defect was also relaxed from this hybrid's state at a charge of 0, with a further hole put on another O nearby, which gave no clearly lower state with that hole trapped.", "With r²SCAN, VASP also relaxed the states that are stable or nearly so in a larger supercell, of 168 atoms whose images lie 12.8 Å apart, and corrected them likewise. That changed their energies by +0.23 eV at +3, +0.13 eV at +2, 0.00 eV at +1, 0.00 eV at 0, +0.05 eV at −1, +0.11 eV at −2 and +0.22 eV at −3. HSE06 wasn't run in that cell, and its energies at those charges are given the same changes. A still larger cell might move a level by up to as much again, either way. Any other charge takes the change of the nearest one that was repeated.", "As the Fermi level rises through the gap, the defect's charge goes from +3 to +2, then +1, then 0, then −1, then −2, then −3. (+3/+2) lies 0.45 eV above the valence-band top and 4.30 eV below the conduction-band bottom. (+2/+1) lies 0.81 eV above the valence-band top and 3.94 eV below the conduction-band bottom. (+1/0) lies 1.10 eV above the valence-band top and 3.65 eV below the conduction-band bottom. (0/−1) lies 2.33 eV above the valence-band top and 2.42 eV below the conduction-band bottom. (−1/−2) lies 3.04 eV above the valence-band top and 1.71 eV below the conduction-band bottom. (−2/−3) lies 3.88 eV above the valence-band top and 0.87 eV below the conduction-band bottom.", "Counting from the valence-band top, the study from r²SCAN's energies, in HSE06's gap of 4.74 eV on r²SCAN's structure, has (+3/+2) at 0.83 eV; (+2/+1) at 1.05 eV; (+1/0) at 1.35 eV; (0/−1) at 2.60 eV; (−1/−2) at 3.18 eV; (−2/−3) at 3.73 eV.", "At a charge of −3, it has 6 O at 1.97 to 2.15 Å, where Ta had 6 O at 1.83 to 2.15 Å, and lies 0.3 Å off the site. At a charge of −2, with one unpaired electron and 80% of the atoms' spin on one Ru, it has 6 O at 1.94 to 2.09 Å, where Ta had 6 O at 1.83 to 2.15 Å. At a charge of −1, with two unpaired electrons and 71% of the atoms' spin on one Ru, it has 6 O at 1.82 to 2.09 Å, where Ta had 6 O at 1.83 to 2.15 Å. At a charge of 0, with three unpaired electrons and 64% of the atoms' spin on one Ru, it has 6 O at 1.80 to 2.06 Å, where Ta had 6 O at 1.83 to 2.15 Å. At a charge of +1, with two unpaired electrons and 61% of the atoms' spin on one Ru, it has 6 O at 1.72 to 2.05 Å, where Ta had 6 O at 1.83 to 2.15 Å.", "The defect's own relaxation in HSE06 gained 0.25 eV at +3, 0.15 eV at +2, 0.08 eV at +1, 0.01 eV at 0, 0.01 eV at −1, 0.02 eV at −2 and 0.05 eV at −3.", "At a charge of 0 the defect can capture an electron from the conduction-band bottom, which frees 2.42 eV. The atoms then move, by 1.3 amu^½ Å in mass-weighted distance, and give 0.79 eV to phonons, so the emission peaks at 1.63 eV. Of that relaxation, 0.34 eV is the correction for the cell's size, mostly for the ions' polarisation beyond it. The motion and its forces are only those within the cell. By the forces that set off that motion, the phonons' mean energy is 90 meV, and so the Huang–Rhys factor is 8.8. That makes the band 0.63 eV wide at half its height in the cold, and 0.65 eV at 300 K. The two states' parabolas cross 0.83 eV up, which is the classical barrier to capture without light. Any error in HSE06's gap passes into these energies. Stiff modes rule the phonons' mean energy, so the Huang–Rhys factor is a lower bound. This isn't the light of a transition within Ru's own d or f shells, which wasn't calculated. This hybrid's light, as it's calculated here, wasn't checked against measurement.", "Where Ru has a partly filled d or f shell, its levels are less sure, since its starting structures and spins come from semilocal functionals, and a hybrid too can misplace such a shell.", "In such a compound of Ta, HSE06's gap may be too wide as well as too narrow, and the levels' depths err with it.", "The search can miss holes that are trapped on separate anions, and the hybrid was given a further start for them only where its notes say so, on one choice of atoms. So a state with several holes may lie lower than any here, by some tenths of an eV or more, which would move or add levels on the valence band's side.", "A further hole began with its spin parallel to the others. "], "on DD-RSH-CAM": ["Our DFT code then relaxed the perfect cell and ten of the defect's structures in DD-RSH-CAM, on the same lattice. The perfect cell's atoms moved by up to 0.07 Å, which gained 0.39 eV, and the defect's structures were given the same moves beforehand. The valence-band top and the gap of 5.64 eV are DD-RSH-CAM's by our DFT code for the crystal's own cell, whose atoms were relaxed likewise, but on a k-mesh and with its symmetry kept. That widened the gap by 0.02 eV. DD-RSH-CAM's share of exact exchange falls from 100% at short range to 19% at long range, which is the inverse of the crystal's electronic permittivity, and is half way between at 0.3 Å. Where a band edge is made of d levels whose shell isn't full, DD-RSH-CAM's gap can be far too wide: by 1 to 3 eV in the monoxides from MnO to NiO (Liu et al., 2020, J. Phys.: Condens. Matter 32, 015502). In our tests it is 0.7 eV too wide in TiO₂, whose shell is empty, and in LiCoO₂, whose cobalt has no moment, it is 6.5 eV where HSE06 gives 4.2.", "At each structure's end our DFT code searched for a lower electronic state, with the net spin free. The atoms were held in that search, so it can miss a state that is lower only once they have moved. At a charge of +3 the state that counts is that search's, with opposed moments and no net spin, and lies 1.08 eV below the state with no net spin from which the search began, which is part of its gain on relaxing.", "At a charge of +3 the defect was also relaxed from the structure and spin that it first had in HSE06, which gave no clearly lower state that it holds tightly. At a charge of +2 the defect was also relaxed from the structure and spin that it first had in HSE06, which gave no clearly lower state that it holds tightly. At a charge of 0 the defect was also relaxed from this hybrid's state at a charge of −1, with a further hole put on another O nearby, which gave no clearly lower state with that hole trapped.", "With r²SCAN, VASP also relaxed the states that are stable or nearly so in a larger supercell, of 168 atoms whose images lie 12.8 Å apart, and corrected them likewise. That changed their energies by +0.23 eV at +3, +0.13 eV at +2, 0.00 eV at +1, 0.00 eV at 0, +0.05 eV at −1, +0.11 eV at −2 and +0.22 eV at −3. DD-RSH-CAM wasn't run in that cell, and its energies at those charges are given the same changes. A still larger cell might move a level by up to as much again, either way. Any other charge takes the change of the nearest one that was repeated.", "As the Fermi level rises through the gap, the defect's charge goes from +3 to +1, then 0, then −1, then −2, then −3. (+3/+1) lies 1.19 eV above the valence-band top and 4.45 eV below the conduction-band bottom. It takes more than one electron at once, but there the charge +2 lies 0.03 eV higher, so near that a negative U isn't shown. (+1/0) lies 1.65 eV above the valence-band top and 3.99 eV below the conduction-band bottom. (0/−1) lies 2.79 eV above the valence-band top and 2.85 eV below the conduction-band bottom. (−1/−2) lies 3.55 eV above the valence-band top and 2.09 eV below the conduction-band bottom. (−2/−3) lies 4.52 eV above the valence-band top and 1.13 eV below the conduction-band bottom.", "Counting from the valence-band top, the study from r²SCAN's energies, in HSE06's gap of 4.7 eV, has (+3/+2) at 0.83 eV; (+2/+1) at 1.05 eV; (+1/0) at 1.35 eV; (0/−1) at 2.60 eV; (−1/−2) at 3.18 eV; (−2/−3) at 3.73 eV. That puts (+3/+2) 3.91 eV, (+2/+1) 3.69 eV, (+1/0) 3.39 eV, (0/−1) 2.14 eV, (−1/−2) 1.56 eV and (−2/−3) 1.01 eV below HSE06's conduction-band bottom.", "At a charge of −3, it has 6 O at 1.98 to 2.17 Å, where Ta had 6 O at 1.82 to 2.14 Å, and lies 0.3 Å off the site. At a charge of −2, with one unpaired electron and 84% of the atoms' spin on one Ru, it has 6 O at 1.95 to 2.10 Å, where Ta had 6 O at 1.82 to 2.14 Å. At a charge of −1, with two unpaired electrons and 74% of the atoms' spin on one Ru, it has 6 O at 1.80 to 2.10 Å, where Ta had 6 O at 1.82 to 2.14 Å. At a charge of 0, with three unpaired electrons and 67% of the atoms' spin on one Ru, it has 6 O at 1.78 to 2.06 Å, where Ta had 6 O at 1.82 to 2.14 Å. At a charge of +1, with two unpaired electrons and 56% of the atoms' spin on one Ru, it has 6 O at 1.86 to 2.01 Å, where Ta had 6 O at 1.82 to 2.14 Å.", "The defect's own relaxation in DD-RSH-CAM gained 1.57 eV at +3, 0.47 eV at +2, 0.31 eV at +1, 0.02 eV at 0, 0.01 eV at −1, 0.05 eV at −2 and 0.12 eV at −3.", "At a charge of 0 the defect can capture an electron from the conduction-band bottom, which frees 2.85 eV. The atoms then move, by 1.4 amu^½ Å in mass-weighted distance, and give 0.88 eV to phonons, so the emission peaks at 1.97 eV. Of that relaxation, 0.36 eV is the correction for the cell's size, mostly for the ions' polarisation beyond it. The motion and its forces are only those within the cell. By the forces that set off that motion, the phonons' mean energy is 93 meV, and so the Huang–Rhys factor is 9.4. That makes the band 0.67 eV wide at half its height in the cold, and 0.69 eV at 300 K. The two states' parabolas cross 1.1 eV up, which is the classical barrier to capture without light. Any error in DD-RSH-CAM's gap passes into these energies. Stiff modes rule the phonons' mean energy, so the Huang–Rhys factor is a lower bound. This isn't the light of a transition within Ru's own d or f shells, which wasn't calculated. This hybrid's light, as it's calculated here, wasn't checked against measurement.", "Where Ru has a partly filled d or f shell, its levels are less sure, since its starting structures and spins come from semilocal functionals, and a hybrid too can misplace such a shell.", "The search can miss holes that are trapped on separate anions, and the hybrid was given a further start for them only where its notes say so, on one choice of atoms. So a state with several holes may lie lower than any here, by some tenths of an eV or more, which would move or add levels on the valence band's side.", "No charge more positive than +3 was calculated, though it may reach one, so a level may be missing, and the formation energy too high.", "A further hole began with its spin parallel to the others. "]}, "run_times": ["HSE06 single point, with a search for lower states, in our DFT code, 2 runs (70 atoms): 444 to 1,169 s each on 8 vCPUs (AMD EPYC).", "HSE06 relaxation, with a search for lower states, in our DFT code (70 atoms): 16 s on one H200.", "HSE06 band edges of the host in our DFT code (14 atoms): 24 s on 16 vCPUs (AMD EPYC).", "HSE06 relaxation of the host's own cell in our DFT code (14 atoms): 191 s on 8 vCPUs (Intel Xeon).", "HSE06 band edges of the host in our DFT code (14 atoms): 157 s on 8 vCPUs (Intel Xeon).", "HSE06 relaxation, with a search for lower states, in our DFT code, 10 runs (70 atoms): 856 to 5,630 s each on 8 vCPUs (AMD EPYC, Intel Xeon).", "DD-RSH-CAM single point, with a search for lower states, in our DFT code, 2 runs (70 atoms): 620 to 2,015 s each on 8 vCPUs (AMD EPYC, Intel Xeon).", "DD-RSH-CAM relaxation, with a search for lower states, in our DFT code, 11 runs (70 atoms): 625 to 7,912 s each on 8 vCPUs (AMD EPYC, Intel Xeon).", "DD-RSH-CAM band edges of the host in our DFT code (14 atoms): 86 s on 16 vCPUs (AMD EPYC).", "DD-RSH-CAM relaxation of the host's own cell in our DFT code (14 atoms): 487 s on 8 vCPUs (Intel Xeon).", "DD-RSH-CAM band edges of the host in our DFT code (14 atoms): 159 s on 8 vCPUs (AMD EPYC).", "HSE06 single point of a reference in our DFT code, 2 runs (1 to 2 atoms): 27 to 45 s each on 8 vCPUs (AMD EPYC).", "r²SCAN single point, with a search for lower states, in our DFT code, 8 runs (70 atoms): 41 to 337 s each on 8 vCPUs (AMD EPYC, Intel Xeon).", "r²SCAN single point of a reference in our DFT code, 2 runs (1 to 2 atoms): 4 to 10 s each on 8 vCPUs (AMD EPYC).", "G₀W₀ of the host in our DFT code (14 atoms): 18 s on 16 vCPUs (AMD EPYC).", "G₀W₀ of a doped supercell in our DFT code, 2 runs (70 atoms): 183 to 204 s each on 16 vCPUs (Intel Xeon)."]}